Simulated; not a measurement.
{"formula": "BaPt4Zn6", "space_group": "P-6m2", "property": "plasma frequency and Fermi velocity", "method": {"name": "r²SCAN", "program": "The DFT code and BoltzTraP2 26.3.1", "known_error": "In our tests on 28 metals, its plasma frequencies missed the measured ones by 13% in the median and were mostly too high, most of all in the magnets Fe and FeSn, at 1.7 and 2.6 times the measured."}, "notes": ["BoltzTraP2 interpolated the bands from 252 irreducible k-points. The sums over the Fermi surface are at 300 K, without spin–orbit coupling. The plasma frequency is Drude's, unscreened. All electrons are taken to have one mean free path λ, which isn't calculated. Correlations that make electrons heavier are left out."], "values": {"plasma_frequency_eV": 3.94, "rms_fermi_velocity_1e5_m_per_s": 5.36, "resistivity_times_mean_free_path_1e-16_ohm_m2": 18.9, "lowest_plasma_frequency_eV": 3.22, "highest_plasma_frequency_eV": 5.07, "resistivity_times_mean_free_path_along_best_axis_1e-16_ohm_m2": 12.4, "resistivity_times_mean_free_path_along_worst_axis_1e-16_ohm_m2": 25.6}, "structure": {"cell": {"a": 7.361, "c": 4.102}, "sites": [["Ba", "1a", 0, 0, 0], ["Pt", "1c", "1/3", "2/3", 0], ["Pt", "3k", 0.7948, 0.2052, 0.5], ["Zn", "3j", 0.534, 0.466, 0], ["Zn", "3k", 0.2043, 0.7957, 0.5]], "relaxed_in": "r²SCAN", "starting_structure": "a calculated one from the Alexandria database"}, "ground_state": {"method": "r²SCAN", "program": "dft", "energy_above_hull_meV_per_atom": 64, "magnetic_order": "none"}, "notes_on_the_results": {"notes": ["The plasma frequency is 3.22 eV in the ab plane and 5.07 along c, with a root mean square of 3.94. On their own k-mesh, these sums have 0.36 states per eV and atom at the Fermi level.", "The resistivity times λ is 25.6 × 10⁻¹⁶ Ω m² in the ab plane and 12.4 along c, with a harmonic mean of 18.9."]}, "run_times": {"this_property": ["r²SCAN single point with band energies (11 atoms, 270 k-points, bands at 48 k-points): 53 s on 4 vCPUs (Intel Xeon).", "r²SCAN single point with band energies, 4 runs (11 atoms, 270 k-points): from 24 s (bands at 108 k-points) to 51 s (bands at 320 k-points) on 16 vCPUs (Intel Xeon), summing to 2.6 min.", "BoltzTraP2, band interpolation and Boltzmann transport, 3 runs (11 atoms, 8 bands): from 7 s (48 irreducible k-points) to 8 s (252 irreducible k-points) on 4 vCPUs (AMD EPYC), summing to 22 s.", "Together these used 47 vCPU-minutes."]}}